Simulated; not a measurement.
{"formula": "Rb2BaTa2O7", "space_group": "I4/mmm", "property": "effective masses", "method": {"name": "r²SCAN without spin–orbit coupling or phonons, as the bare bands' conductivity masses, averaged over each edge's carriers at 300 K", "program": "The DFT code and BoltzTraP2 26.3.1", "known_error": "We have no test on bands as narrow as its holes', whose masses depend strongly on the functional, and whose real carriers often hop as small polarons, while in our tests the electrons' masses of 12 semiconductors were 8% off HSE06's."}, "notes": ["A carrier's mass is the harmonic mean over directions.", "The distance to the next band is the least at one k-point, among the states within 0.1 eV of the edge.", "Values are capped at 50 mₑ. A heavier mass is only rough, and the interpolation's noise can make it far too light.", "Coordinates of k are in the reciprocal axes of the conventional cell.", "The remaining notes are on the crystal's structure and ground state.", "The gap in r²SCAN is typically 20 to 30% too narrow, by our tests."], "structure": {"cell": {"a": 4.031, "c": 22.737}, "sites": [["Rb", "4e", 0, 0, 0.1931], ["Ba", "2a", 0, 0, 0], ["Ta", "4e", 0, 0, 0.405], ["O", "2b", 0, 0, 0.5], ["O", "4e", 0, 0, 0.3239], ["O", "8g", 0, 0.5, 0.0881]], "relaxed_in": "r²SCAN", "starting_structure": "a calculated one, made by putting other elements into a structure from the Materials Project or the Crystallography Open Database and relaxing it with the learned potential PET-OMat"}, "values": {"electron_mass_mₑ": 0.48, "electron_masses_by_direction_mₑ": {"in the ab plane": 0.32, "along c": "over 50"}, "electron_density_of_states_mass_mₑ": 1.1, "effective_density_of_conduction_states_at_300_K_per_cm3": 3.1e+19, "conduction_bottom_at": "Γ", "distance_to_the_next_conduction_band_eV": 0.08, "hole_mass_mₑ": 3.8, "hole_masses_by_direction_mₑ": {"in the ab plane": 2.5, "along c": "over 50"}, "hole_density_of_states_mass_mₑ": 7.0, "effective_density_of_valence_states_at_300_K_per_cm3": 4.7e+20, "valence_top_at": "zone-boundary point k = (0.5, 0.5, 0)", "distance_to_the_next_valence_band_eV": 0.0}, "ground_state": {"method": "r²SCAN", "program": "dft", "energy_above_hull_meV_per_atom": 0, "magnetic_order": "none"}, "notes_on_the_results": {"notes": ["Electrons, whose edge lies at Γ: 0.32 mₑ in the ab plane and 17000 along c, with a harmonic mean of 0.48. Their density-of-states mass, with all bands and valleys, is 1.14 mₑ. At the edge's own wavevector, the next band lies 0.08 eV higher. Among the states within 0.1 eV of the edge, that vertical distance is no smaller.", "Holes, whose edge lies at the zone-boundary point k = (0.5, 0.5, 0): 2.55 mₑ in the ab plane and 410 along c, with a harmonic mean of 3.82. Their density-of-states mass, with all bands and valleys, is 7.02 mₑ. At the edge's own wavevector, the next band lies 0.01 eV lower. Among the states within 0.1 eV of the edge, that vertical distance falls to zero."]}, "run_times": {"this_property": ["r²SCAN single point with band energies, 2 runs (12 atoms, 49 k-points): 5 s (bands at 1 k-point) and 9 s (bands at 40 k-points) on 4 vCPUs.", "r²SCAN single point with band energies, 5 runs (12 atoms, 49 k-points): from 5 s (bands at 320 k-points) to 9 s (bands at 139 k-points) on 16 vCPUs, summing to 37 s.", "BoltzTraP2, band interpolation and Boltzmann transport (12 atoms, 6 bands, 529 irreducible k-points): 15 s on 4 vCPUs (Intel Xeon).", "Together these used 12 vCPU-minutes."]}}